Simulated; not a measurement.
{"formula": "Fe3Co", "space_group": "P-1", "property": "plasma frequency and Fermi velocity", "method": {"name": "r²SCAN", "program": "The DFT code and BoltzTraP2 26.3.1", "known_error": "In our tests on 28 metals, its plasma frequencies missed the measured ones by 13% in the median and were mostly too high, most of all in the magnets Fe and FeSn, at 1.7 and 2.6 times the measured."}, "notes": ["The sums over the Fermi surface are at 300 K, without spin–orbit coupling. The plasma frequency is Drude's, unscreened. All electrons are taken to have one mean free path λ, which isn't calculated. Correlations that make electrons heavier are left out.", "These are the figures of the magnetic order that is given, and can change much with that order.", "The remaining notes are on the crystal's structure and ground state.", "r²SCAN puts the magnetic metals Cr, Fe and Co too low in energy beside many of their compounds, so one that has been made can seem unstable, most of all where that element is among its competing phases.", "r²SCAN can give a metal moments that are too large, or that the real one lacks, and can choose the wrong order."], "caution": "Some of these results are doubtful; see the notes after them.", "values": {"plasma_frequency_eV": 5.86, "rms_fermi_velocity_1e5_m_per_s": 6.89, "resistivity_times_mean_free_path_1e-16_ohm_m2": 12.1, "lowest_plasma_frequency_eV": 5.71, "highest_plasma_frequency_eV": 5.97, "resistivity_times_mean_free_path_along_best_axis_1e-16_ohm_m2": 11.5, "resistivity_times_mean_free_path_along_worst_axis_1e-16_ohm_m2": 12.6, "spin_polarisation_of_current_percent": 78}, "structure": {"cell": {"a": 4.724, "b": 4.719, "c": 4.909, "alpha": 99.88, "beta": 99.96, "gamma": 117.31}, "sites": [["Fe", "2i", 0.0004, 0.2555, 0.1262], ["Fe", "2i", 0.4928, 0.2492, 0.8737], ["Fe", "2i", 0.4974, 0.751, 0.6255], ["Co", "2i", 0.0007, 0.7511, 0.3743]], "relaxed_in": "r²SCAN", "starting_structure": "a calculated one from the Alexandria database"}, "ground_state": {"method": "r²SCAN", "program": "dft", "energy_above_hull_meV_per_atom": 16, "magnetic_order": "ferromagnetic"}, "notes_on_the_results": {"notes": ["The plasma frequency is 5.97 eV at 14° from b, 5.88 at 21° from [10−1] and 5.71 at 8° from [111], with a root mean square of 5.86.", "The resistivity times λ is 11.5 × 10⁻¹⁶ Ω m² at 20° from b, 12.3 at 22° from [111] and 12.6 at 16° from c, with a harmonic mean of 12.1.", "The mean plasma frequency is 5.52 eV for the majority spin and 1.96 eV for the minority spin, which add in squares. In these sums the two spins have 0.13 and 0.19 states per eV and atom, with root-mean-square velocities of 10.2 and 2.98 × 10⁵ m/s. With one relaxation time, the current's spin polarisation is 78%, in favour of the majority spin.", "A check of the slopes at some points suggests that the interpolation makes the plasma frequency about 4% too low.", "The remaining notes are on the crystal's structure and ground state.", "Another structure of this formula, one from the Materials Project in space group P4/mmm, lies 10 meV per atom below the crystal."]}, "run_times": {"this_property": ["r²SCAN single point with band energies, 37 runs (8 atoms, 1,100 k-points, spin-polarised): from 39 s (bands at 453 k-points) to 67 s (bands at 451 k-points) on 16 vCPUs, summing to 32 min.", "BoltzTraP2, band interpolation and Boltzmann transport, 2 runs (8 atoms, 14 bands): 27 s (442 irreducible k-points) and 30 s (1,262 irreducible k-points) on 4 vCPUs (AMD EPYC).", "BoltzTraP2, band interpolation and Boltzmann transport, 2 runs (8 atoms, 14 bands): 40 s (3,611 irreducible k-points) and 5.2 min (9,983 irreducible k-points) on 32 vCPUs.", "Together these used 12 vCPU-hours."]}}